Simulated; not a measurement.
{"formula": "Mg2Ge", "space_group": "Fm-3m", "property": "band gap under pressure", "method": {"name": "r²SCAN, from cells of slightly less and more volume with the shape and atoms relaxed, at 0 K", "program": "dft", "known_error": "In our tests of r²SCAN on nine mostly stiff crystals without moments, the gap's dE/d ln V was on average 1.0 eV from the measured one and its dE/dP 7 meV per GPa, though a soft crystal's error per GPa can be many times that."}, "caution": "Some of these results are doubtful; see the notes after them.", "values": {"gap_slope_with_pressure_meV_per_GPa": -13.9, "gap_slope_with_log_volume_eV": 0.77, "least_direct_gap_slope_with_log_volume_eV": -6.05, "hydrostatic_bulk_modulus_GPa": 55.8}, "measured": ["The measured bulk modulus is 54.6 GPa (quoted by Jin et al., RSC Advances, 2016).", "Crystals usually soften as they warm, so a modulus that is measured at room temperature tends to lie below the true one at 0 K.", "Measured: bulk modulus 54.6 GPa (Voigt average from measured stiffnesses)."], "structure": {"cell": {"a": 6.367}, "sites": [["Mg", "8c", 0.25, 0.25, 0.25], ["Ge", "4a", 0, 0, 0]], "relaxed_in": "r²SCAN", "starting_structure": "a measured one from the Crystallography Open Database"}, "ground_state": {"method": "r²SCAN", "program": "dft", "energy_above_hull_meV_per_atom": 0, "band_gap_eV": 0.44, "magnetic_order": "none"}, "notes_on_the_results": {"notes": ["With 2% less and more volume (steps of 0.02 in ln V), and the shape and atoms relaxed, the pressure changes by +1.16 and −1.07 GPa, which is a bulk modulus of 55.8 GPa.", "The r²SCAN gap changes by −16 meV when squeezed and by +15 meV when stretched, so dE/d ln V is 0.77 eV and dE/dP is −13.9 meV per GPa.", "The least direct gap changes by +122 meV when squeezed and by −120 meV when stretched, so its dE/d ln V is −6.05 eV and its dE/dP is 108.5 meV per GPa.", "A slope of under 1 eV in the volume is within the method's error, so even its sign is unsure.", "The remaining notes are on the crystal's structure and ground state.", "In r²SCAN, a gap as narrow as this crystal's is often half the real one, or less."]}, "run_times": {"this_property": ["r²SCAN relaxation in a fixed cell, 3 runs (3 atoms, 8×8×8 k-mesh, 1 step): 3 s each on 4 vCPUs (AMD EPYC), summing to 9 s.", "r²SCAN single point with band energies, 3 runs (3 atoms, 7×7×7 k-mesh, bands at 32 k-points): 2 to 3 s each on 4 vCPUs (AMD EPYC), summing to 7 s.", "Together these used 64 vCPU-seconds."]}}